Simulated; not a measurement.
{"formula": "SrMgF4", "space_group": "P2_1", "property": "the band gap in LAK, TASK, mTASK or HLE17, semilocal stand-ins for a hybrid", "method": {"name": "a meta-GGA made for gaps, starting from the crystal as relaxed in r²SCAN", "program": "VASP 6.6.1", "settings": {"functional": "TASK"}, "run_in": "TASK", "in_general": "Each meta-GGA is self-consistent on the ground state's structure and magnetic order, without spin–orbit coupling. Against measured gaps, our mean signed errors for s–p semiconductors and for insulators over 4.5 eV were: TASK +0.1 and −0.5 eV, mTASK +0.4 and +0.5, LAK −0.2 and −2.4, HLE17 −0.3 and −1.7, and r²SCAN −0.6 and −2.5. All were low for oxides with empty d shells, and TASK averaged −0.7 in oxides and fluorides. VASP gives the levels, and our own scripts find the band edges. Any check in GPAW calls Libxc through a wrapper of our own for LAK and HLE17, and makes some of its PAW files afresh."}, "structure": {"cell": {"a": 7.473, "b": 16.888, "c": 7.801, "beta": 105}, "sites": [["Sr", "2a", 0.1576, 0, 0.1632], ["Sr", "2a", 0.1521, 0.67, 0.6604], ["Sr", "2a", 0.1681, 0.3349, 0.6652], ["Sr", "2a", 0.1821, 0.6799, 0.1679], ["Sr", "2a", 0.2151, 0.0187, 0.683], ["Sr", "2a", 0.2318, 0.3542, 0.1828], ["Mg", "2a", 0.3263, 0.8596, 0.4563], ["Mg", "2a", 0.3262, 0.8571, 0.9559], ["Mg", "2a", 0.3319, 0.1936, 0.9598], ["Mg", "2a", 0.3387, 0.1927, 0.4557], ["Mg", "2a", 0.3383, 0.5245, 0.4621], ["Mg", "2a", 0.3428, 0.5251, 0.9584], ["F", "2a", 0.0892, 0.9198, 0.8712], ["F", "2a", 0.0958, 0.5839, 0.3864], ["F", "2a", 0.0984, 0.9248, 0.4287], ["F", "2a", 0.1006, 0.2591, 0.9276], ["F", "2a", 0.113, 0.2598, 0.3744], ["F", "2a", 0.1118, 0.5888, 0.9134], ["F", "2a", 0.16, 0.7656, 0.4276], ["F", "2a", 0.171, 0.1002, 0.4007], ["F", "2a", 0.172, 0.4334, 0.9029], ["F", "2a", 0.177, 0.0989, 0.9388], ["F", "2a", 0.2124, 0.4256, 0.446], ["F", "2a", 0.2091, 0.756, 0.9098], ["F", "2a", 0.275, 0.1906, 0.6921], ["F", "2a", 0.2763, 0.859, 0.1942], ["F", "2a", 0.3372, 0.5467, 0.7099], ["F", "2a", 0.3495, 0.507, 0.2118], ["F", "2a", 0.3821, 0.8705, 0.7192], ["F", "2a", 0.3841, 0.2072, 0.2193], ["F", "2a", 0.4206, 0.9723, 0.4557], ["F", "2a", 0.4237, 0.9681, 0.0051], ["F", "2a", 0.4312, 0.3054, 0.9497], ["F", "2a", 0.4344, 0.634, 0.4464], ["F", "2a", 0.4515, 0.2982, 0.5249], ["F", "2a", 0.4521, 0.63, 0.0381]], "relaxed_in": "r²SCAN", "starting_structure": "a measured one from the Crystallography Open Database"}, "values": {"band_gap_in_TASK_in_eV": 10.56, "excess_of_the_least_direct_gap_over_the_band_gap_in_TASK_in_eV": 0}, "notes_on_the_results": {"notes": ["Band gap in TASK, by VASP, on the structure that r²SCAN gave: 10.56 eV, direct, at Γ.", "Band gap in r²SCAN itself, by our DFT code in the ground state: 7.72 eV, direct, at Γ."]}, "run_times": {"this_calculation": ["VASP, TASK ground state and band-edge search (72 atoms, 12 k-points): 1.7 h on 16 vCPUs (Intel Xeon)."]}}